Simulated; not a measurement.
{"formula": "FeZrBr6", "space_group": "C2/c", "property": "magnetic ground state among collinear orders", "method": {"name": "r²SCAN+U+rVV10 (U = 2.5 eV on Fe)", "program": "dft", "known_error": "On oxides and halides with a U in our tests, it told rightly whether a magnet has a net moment or is an antiferromagnet in 158 of 184, missed measured ordered moments by 0.3 μB on average, and gave an order to 10 of 11 that really have none. Its competing phases and elements may have used any of our builds. Put on one zero, their energies agreed within 0.13 meV per atom in nine of ten, but about one magnetic run in fifty ended in another state."}, "notes": ["The moments are spins alone, and a site's is that within a sphere whose radius is about 0.4 of its atom's shortest bond.", "A label such as Br1 counts that element's sites, in the structure's order.", "The crystal's structure is within 0.1 Å of space group P-31c.", "In our tests on five chlorides and bromides, the gap in r²SCAN with a U was up to 1.5 eV too narrow.", "With a U, an order of the d orbitals can distort a crystal far more than it really does."], "caution": "Some of these results are doubtful; see the notes after them.", "structure": {"cell": {"a": 6.607, "b": 11.415, "c": 12.457, "beta": 90.21}, "sites": [["Fe", "4e", 0, 0.0002, 0.25], ["Zr", "4e", 0, 0.3365, 0.25], ["Br", "8f", 0.1508, 0.1673, 0.3712], ["Br", "8f", 0.1722, 0.4926, 0.3738], ["Br", "8f", 0.1728, 0.1597, 0.8711]], "relaxed_in": "r²SCAN+U+rVV10 (U = 2.5 eV on Fe)", "starting_structure": "a calculated one, made by putting other elements into a structure from the Materials Project or the Crystallography Open Database and relaxing it with the learned potential PET-OMat"}, "values": {"magnetic_order": "antiferromagnetic", "kind_of_order_is_decided_in_this_method": true, "net_moment_μB_per_formula_unit": 0.0, "site_moments_μB": {"Fe": [3.64, -3.64], "Br1": [0.03, -0.03], "Br3": [0.03, -0.03]}, "list_of_orders": [{"order": "spins opposed in none of the Fe–Fe pairs at 6.23 Å and 2/3 at 6.60 Å", "energy_meV_per_magnetic_atom": -0.8}, {"order": "spins opposed in half of the Fe–Fe pairs at 6.23 Å and 2/3 at 6.60 Å", "energy_meV_per_magnetic_atom": -0.8}, {"order": "the ground state's order (spins opposed in all of the Fe–Fe pairs at 6.23 Å and none at 6.60 Å)", "energy_meV_per_magnetic_atom": -0.7}, {"order": "spins opposed in all of the Fe–Fe pairs at 6.23 Å and 2/3 at 6.60 Å", "energy_meV_per_magnetic_atom": -0.7}, {"order": "parallel spins", "energy_meV_per_magnetic_atom": 0}]}, "ground_state": {"method": "r²SCAN+U+rVV10", "program": "dft", "energy_above_hull_meV_per_atom": 0}, "notes_on_the_results": {"notes": ["By their coarse meshes of k-points, the list's energies can be several meV off.", "The lowest orders that were compared lie within 1 meV per magnetic atom of each other, so in this method the crystal would order only below about 10 K, if at all, unless other pairs of spins couple more strongly.", "The crystal's relaxation began in space group P-31c with 16 atoms in the primitive cell, and didn't keep that symmetry.", "Spins are opposed in all of the Fe–Fe pairs at 6.23 Å and in none at 6.60 Å. The spins form alternating (001) layers, 6.2 Å apart. With its spins parallel, the net moment is 4.00 μB per formula unit, which counts the spin outside the spheres too.", "This is the lowest state found from 15 collinear starts. The list's distances and energies, per Fe, are from rougher runs with fewer k-points, on the structure relaxed from parallel spins. With the full k-points, and relaxed only where that promised a gain, this state lies 0.7 meV per Fe below parallel spins. Relaxing this order promised next to no gain, so its structure is the one to which the parallel start relaxed. The order that is lowest in the list has no final run to set against this one, so the pattern of the opposed spins is in doubt. The list leaves out further states, from −0.4 up.", "The electrons with a U may settle in several states, and this is the lowest that a search found in this cell. The orbitals with a U have less symmetry than the starting structure, and the atoms were free to follow. A run that starts from free atoms' orbitals, with high parallel spins, ends instead in another insulating state. That lies 4 meV per atom above the lowest state that a search of the orbitals finds, with both on a starting guess that a learned potential had relaxed and DFT hadn't."]}}